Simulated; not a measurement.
{"formula": "Ag3ZrF7", "space_group": "Cm", "property": "Bader charges", "method": {"name": "r²SCAN, with Bader's analysis of the density", "program": "our DFT code", "known_error": "In our tests on over 100 crystals, our DFT code's and VASP's mean charges of an element differed by 0.01 e in the median, and by about 0.3 e at most, in perchlorates, where our DFT code's match a calculation with all the electrons."}, "notes": ["A Bader charge is not an oxidation state: in a salt it's usually smaller, and in an alloy it also counts how the atoms share the space.", "Our own script averages the atoms' charges, and gives any maximum of the density on a bond between two like atoms of a non-metal or metalloid to those atoms.", "The remaining notes are on the crystal's structure and ground state.", "r²SCAN puts Cu's and Ag's filled d levels too high, so such a compound's gap is typically 1 to 2 eV too narrow, and can close."], "structure": {"cell": {"a": 7.73, "b": 7.612, "c": 6.272, "beta": 119.99}, "sites": [["Ag", "2a", 0, 0, 0], ["Ag", "4b", 0.0103, 0.214, 0.6062], ["Zr", "2a", 0.5563, 0, 0.1073], ["F", "2a", 0.3392, 0, 0.2043], ["F", "2a", 0.6304, 0, 0.8292], ["F", "2a", 0.8697, 0, 0.2804], ["F", "4b", 0.1453, 0.2884, 0.338], ["F", "4b", 0.3651, 0.1892, 0.8626]], "relaxed_in": "r²SCAN", "starting_structure": "a calculated one from the Alexandria database"}, "values": {"mean_charges_e": {"Ag": 0.8, "Zr": 2.87, "F": -0.75}, "mean_basin_volumes_Å3": {"Ag": 18.8, "Zr": 9.7, "F": 13.3}}, "ground_state": {"method": "r²SCAN", "program": "our DFT code", "energy_above_hull_meV_per_atom": 15, "magnetic_order": "none"}, "run_times": {"this_property": ["Our DFT code, r²SCAN single point with Bader charges (11 atoms, 240 k-points): 27 s on 4 vCPUs (AMD EPYC)."]}}